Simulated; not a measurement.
{"formula": "Pb4ZrTi3O12", "space_group": "I4mm", "property": "piezoelectric response", "method": {"name": "r²SCAN, from the Berry phases and stresses of strained cells, the Born charges and the vibrations at Γ, at 0 K", "program": "dft", "known_error": "In our tests of r²SCAN on three crystals like wurtzite, d₃₃ was 2 to 20% from the measured one, and a soft crystal's coefficients, or those whose electrons' and atoms' parts largely cancel, can be much further off."}, "notes": ["The coefficients are the independent ones of one domain, in Voigt's notation, with x along a and y in the plane of a and b. e is for a held strain, and d for a free crystal.", "The values leave out spin–orbit coupling.", "The remaining notes are on the crystal's structure and ground state.", "The gap in r²SCAN is typically 20 to 30% too narrow, by our tests."], "structure": {"cell": {"a": 7.869, "c": 8.669}, "sites": [["Pb", "8c", 0.241, 0.241, 0], ["Zr", "2a", 0, 0, 0.2853], ["Ti", "2a", 0, 0, 0.7703], ["Ti", "4b", 0, 0.5, 0.2744], ["O", "2a", 0, 0, 0.0594], ["O", "2a", 0, 0, 0.5675], ["O", "4b", 0, 0.5, 0.0734], ["O", "8d", 0.2482, 0, 0.8185], ["O", "8d", 0.2601, 0, 0.3261]], "relaxed_in": "r²SCAN", "starting_structure": "an ordered model of a disordered alloy, made by putting other elements into a structure from the Materials Project or the Crystallography Open Database and relaxing it with the learned potential PET-OMat"}, "values": {"largest_longitudinal_e_C_per_m2": 4.89, "largest_longitudinal_d_pC_per_N": 121, "largest_shear_d_pC_per_N": 108, "size_of_hydrostatic_d_pC_per_N": 73.3, "largest_longitudinal_g_mV_m_per_N": 244, "largest_thickness_coupling_k2_percent": 50.4, "largest_shear_thickness_coupling_k2_percent": 36.5, "largest_clamped_film_e31f_C_per_m2": 3.9, "largest_harvesting_figure_GPa": 26.3, "e_C_per_m2": {"e15": -4.79, "e31": -1.13, "e33": -3.11}, "d_pC_per_N": {"d15": -105, "d31": 23.8, "d33": -121}, "elastic_constants_GPa": {"C11": 231, "C12": 93.8, "C13": 73.4, "C33": 54.6, "C44": 45.4, "C66": 94.1}}, "ground_state": {"method": "r²SCAN", "program": "dft", "energy_above_hull_meV_per_atom": 17, "magnetic_order": "none"}, "notes_on_the_results": {"notes": ["The longitudinal e is largest in size along any direction 47° from c, at −4.89 C/m². Of that, +0.07 comes from the electrons with the atoms held, and −4.96 from the atoms' shifts, to which the vibration at 77 cm⁻¹ (48% O and 33% Pb, by kinetic energy) gives −2.62.", "A plate's most nearly longitudinal thickness vibration has a coupling k² of up to 50.4%, with the plate's normal along c. Along it, the static permittivity with the cell held is 19.7, and the stiffness against stretching is 55 GPa. A shear thickness vibration's k² is up to 36.5%, with the normal along any direction normal to c. Its motion is along (x, y, z) = (0.00, 0.00, 1.00) if the normal lies along x, with an e of 4.79 C/m² in size and a stiffness at zero field of 45.4 GPa. The static permittivity along that normal is 99.0.", "In a film that its substrate holds in the plane, the transverse coefficient e₃₁,f, which is the charge on its faces for a stretch in the plane, is up to 3.90 C/m² in size, with the film's normal along (x, y, z) = (0.40, 0.40, 0.83). With that normal, e₃₁,f is +3.90 C/m² for a stretch along (x, y, z) = (0.71, −0.71, 0.00), against +2.39 for one across that. Of the +3.90, −1.38 comes from the electrons with the atoms held, and +5.28 from the atoms' shifts. The harvesting figure e₃₁,f²/ε is up to 26.3 GPa, with the normal along c, where e₃₁,f is 3.04 C/m² in size and the film's relative permittivity is 39.7.", "In size, the largest longitudinal d is 121 pC/N, along c. The largest voltage coefficient g of a plate with electrodes on its faces, which is d over the free crystal's permittivity, both along its normal, is 244 mV m/N, along c. The largest shear coefficient of any cut is 108 pC/N in size, with the field along any direction 62° from c, and the shear in a plane that contains the field. The hydrostatic coefficient, which is the polarisation that an equal pressure on all sides gives, is 73.3 pC/N in size. For a field along the polar axis, in whichever sense gives the larger result, the least of the three principal strain coefficients is −23.8 pC/N."]}, "run_times": {"this_property": ["r²SCAN DFPT Γ-point phonons, permittivity and Born charges with their ground state (20 atoms, 75 k-points, 75-point k-mesh for the density and further k-points of its own for the field's response): 69 s on 16 vCPUs (AMD EPYC).", "r²SCAN DFPT Γ-point phonons with their ground state (20 atoms, 6×6×6 k-mesh): 2.3 min on 16 vCPUs (AMD EPYC).", "r²SCAN single point with Berry-phase polarisation, 5 runs (20 atoms, 4×4×4 k-mesh): 56 s to 2.0 min each on 4 vCPUs, summing to 7.0 min.", "Together these used 84 vCPU-minutes."]}}